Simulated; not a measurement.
{"formula": "Au2BiP2", "space_group": "Cmcm", "property": "optical response and colour of a metal", "method": {"name": "r²SCAN", "program": "dft", "known_error": "In our tests on 21 metals, its reflectance near 633 nm missed the measured one by 4 percentage points in the median, but by 19 to 28 in copper, TiN and AuAl₂, and in an earlier test by 38 in VN."}, "notes": ["The spectrum is that of independent particles, without local fields or spin–orbit coupling. The free electrons' damping isn't calculated, but taken as 0.1 eV. The transitions between bands are smeared by 0.1 eV, and their lifetimes, which would smooth peaks and dips, are left out.", "A reflectance is a flat surface's at normal incidence, and the colour is that of its mirror reflection in daylight. They and ε are means over polarisations. The film is free-standing and has that mean ε, and the sunlight is AM1.5G. The sphere is far smaller than the wavelength, and a value for a range is a mean over photon energy.", "r²SCAN puts the filled d bands of Au too high, so any transitions from them begin too low, in a true metal by some tenths of an eV.", "The lowest plasmon is taken as the first energy at which ε₁ rises through zero with an ε₂ under 2, or under 5 if that zero is sharp. The strongest peak of energy loss can lie far higher. Over 8 eV ε₁ often grazes zero, so the plasmon can be many eV wide, and another zero could have counted. Its energy hasn't been tested against measurement."], "values": {"unscreened_plasma_energy_of_free_electrons_eV": 5.02, "least_unscreened_plasma_energy_over_polarisations_eV": 4.57, "polarisation_of_plasmon_and_onset": "along b", "lowest_plasmon_eV": 17.11, "interband_onset_eV": null, "reflectance_percent": {"450 nm": 47, "550 nm": 54, "633 nm": 54, "650 nm": 55}, "permittivity_at_633_nm": {"ε1": -3.3, "ε2": 16}, "interband_ε2": {"0.5 eV": 45, "0.75 eV": 50, "1 eV": 27, "1.25 eV": 21, "1.5 eV": 20, "2 eV": 16, "3 eV": 9.5, "5 eV": 9.8}, "plasmonic_quality_−ε1/ε2_at_633_nm": 0.2, "colour_CIELAB": {"L*": 78, "a*": -2, "b*": 6, "C*": 6}, "sunlight_absorbed_by_an_opaque_piece_percent": 41, "daylight_through_a_10_nm_film_percent": 29, "width_of_hyperbolic_range_eV": 0.0, "absorption_of_a_small_sphere_in_water_um2_per_um3": {"400 to 700 nm": 20, "700 to 1350 nm": 6.2}, "mean_interband_ε2_from_800_to_2500_nm": 32}, "structure": {"cell": {"a": 3.277, "b": 11.455, "c": 11.265}, "sites": [["Au", "4a", 0, 0, 0], ["Au", "4c", 0, 0.2281, 0.25], ["Bi", "4c", 0, 0.4813, 0.25], ["P", "8f", 0, 0.202, 0.0437]], "relaxed_in": "r²SCAN", "starting_structure": "a guess, made by putting other elements into another crystal's structure, and relaxing or resizing it with learned potentials"}, "ground_state": {"method": "r²SCAN", "program": "dft", "energy_above_hull_meV_per_atom": 0, "magnetic_order": "none"}, "notes_on_the_results": {"notes": ["The free electrons' plasma energy is 5.02 eV (5.0 along a, 5.4 along b and 4.6 along c). The plasmon is given for light polarised along b, where the crystal conducts best. That polarisation's ε₁ first rises through zero at 2.57 eV, but with an ε₂ of 11 that is too damped to count as a plasmon. The lowest zero that is sharp, or has little loss, is the plasmon at 17.11 eV.", "For light polarised along b, the ε₂ of the transitions between bands is already over 1 at 0.3 eV, the lowest energy that is looked at, so no onset is given. A clear window, in which it stays under 1 just above the plasmon, is looked for only where the plasmon lies under 5 eV.", "At 633 nm, depending on the polarisation, it reflects 60% along a, 51% along b and 52% along c, a contrast of 9 points.", "The absorption of a small sphere of it in water has no strong, clear peak between 0.5 and 5 eV, but rises to 52 μm² per μm³ by 5 eV. The sphere's plasmon needs ε₁ near −3.5 and a small ε₂.", "From 2.10 eV to 3.39 eV, ε₁ is negative for one polarisation and positive for another, and that is the widest of several such stretches. But to count as hyperbolic it has to be larger in size than ε₂ in both, and no such range is 0.05 eV wide. Within that stretch it comes nearest at 3.04 eV, where ε is −3.5 + 7.3i along a, 3.3 + 10i along b and 4.1 + 12i along c."]}, "run_times": {"this_property": ["r²SCAN single point with independent-particle optics (10 atoms, 324 k-points, 61 empty bands): 25 min on 4 vCPUs (AMD EPYC)."]}}